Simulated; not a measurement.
{"kind": "the pinning of a ferroelectric domain wall by a point defect", "material": "AlN", "phase": "wurtzite (P6₃mc), whose non-polar parent has flat hexagonal layers. That phase is assumed, and needn't be the stable one, nor switch in practice", "condition": "on its own relaxed lattice", "wall": "180° wall on (10-10), the zigzag inversion boundary IDB*", "defect": "C in place of N, with a charge of −1", "site": "at (0.667, 0.333, 0) of the non-polar parent's cell", "method": "Plane-wave PAW DFT at 0 K, with no applied field and no zero-point energy, in our DFT code, whose builds are named with the runs below. The main method is r²SCAN+rVV10, on whose forces the structures were relaxed. The periodic cell has 432 sites and two walls, and is 24 Å long. Its vectors are held at the clean cell's, midway through a step. The defect repeats every 12.4 Å along the wall, one to 185 Å², and every energy is for that area. A uniform background balances its charge, with no correction. Its images make a charged sheet, whose field can attract a wall that is more polarisable than a domain. One wall was put at 4 places, 2.7 Å apart. At each, the defect began on its own site, wherever the switching had carried that, and its diffusion wasn't searched. Deep in a domain the defect lies 7.2 Å or more from either wall. Each time DFT relaxed it, the learned potential PET-MAD then relaxed 11 shaken copies, and DFT tried the lowest other forms that it found, and those from the wall's other places, if any. A wall's stated distance leaves out any slide or lean of under a fifth of a step. At its lowest place, the host's moves and any empty site count from a clean cell whose wall lies only about there, which can shift them by 0.1 Å or more. A climbing elastic band joins each place to the next. It began on the clean wall's path, and on another too where PET-MAD found a lower one from other orders of the moving rows. The wall was held flat, so that all the rows of atoms in one plane reverse together, and PET-MAD proposed the band's steps. A wall that moves row by row meets lower barriers. The values in r²SCAN, PBEsol, LDA and HSE06 are single points on the main method's structures, stretched to each one's own lattice, which tend to agree better than separate relaxations would. Our DFT code's energies are on a shifted 2×2×1 k-mesh, at a cutoff of 540 eV (510 in HSE06). Its search for lower electronic states was on for each of those points, which were closed shells, without spin.", "numerical_checks": "For 55 cases in AlN, GaN and ZnO, a cell of 1.5 or 2 times the area, with longer columns, changed 54 bindings by 0.012 eV on average (7% of their mean size, and 0.15 eV at most, though some under 0.04 eV rose by half or more), and one by 0.22 eV, or 46% (GaN's N vacancy with a charge of +3, which took another form in the wider cell). But the barrier through the defect, less the clean wall's, fell in 46 of the 47 that have one, on average by about 100% of its mean size, and in nine enough to change its sign. For three defects in PbTiO₃, at 2.25 times the area, those two changes were 27% and 87%. For six at HfO₂'s Pbca wall, at twice the area, they were 7% and 104%, and for a charged vacancy the second changed sign. At another of HfO₂'s (010) walls three bindings fell by 8 to 38%, most for a charged vacancy that had held the wall partway through a step. So barriers, and such bindings, hold only for the cell that is named. Other walls of fluorites, and the niobates, hadn't been compared so. In 16 cases VASP's bindings on the same structures differed by 4% on average. Three times as many shaken copies changed none of 15 defects in AlN, HfO₂ and PbTiO₃ by over 1 meV, but shakes can miss a lower form altogether. Only fluorites can have had such starts, and the method says if they did. ", "series": ["The 180° wall on (10-10), the zigzag inversion boundary IDB*, in AlN, on its own relaxed lattice, with a defect at (0.667, 0.333, 0) of the non-polar parent's cell, in a supercell of 432 sites, changing the defect", "The 180° wall on (10-10), the zigzag inversion boundary IDB*, in AlN, with C in place of N, with a charge of −1, at (0.667, 0.333, 0) of the non-polar parent's cell, changing the cell's width"], "lab_check": "No measured barrier or binding energy was found, nor any directly measured wall energy, so those are unchecked. The main method met five of six marks on walls' structure and gap, which were set beforehand. At GaN's (10-10) wall one domain's Ga layers lie 7.5 pm along c from the other's N layers, against a measured 8 ± 1 (7% less), and the wall expands by 4.7 pm, against 0 ± 4, which is the miss (1.7% of the planes' spacing; Labat et al., doi:10.1021/acsnano.5b03857). That plane is lower than (11-20), as is seen. The gap there is unchanged within 0.4%, where luminescence suggests a fall of 0.55% (arXiv:1607.04036). That met its mark only barely, so small changes of a gap shouldn't be trusted. In GaN with 31% Sc, the steps between facing columns are 2% larger for the metals, and 15% smaller for N, than those imaged in a film that its authors modelled at that share (arXiv:2312.08645).", "frame": "The wall lies in the xy plane, with the domain A above it and B below, and a step moves it upwards, so that B grows. From the non-polar parent, A's cations are shifted against its anions towards +x, and B's towards −x, and at a 90° wall both towards +z as well. A row is a line of atoms along x.", "meanings": "The binding energy is how far the lowest of the wall's places lies below the defect deep in the domain that it prefers. It's about zero or negative for a defect that repels the wall. The highest climb is the largest rise from any place to a later one as the wall passes, where steps beyond those calculated are taken to have the clean barrier.", "binding_energy_eV": {"r²SCAN+rVV10": 0.033, "r²SCAN": 0.033, "PBEsol": 0.025, "LDA": 0.028, "HSE06": 0.03}, "energy_deep_in_B_less_that_deep_in_A_eV": {"r²SCAN+rVV10": 0.0, "r²SCAN": 0.0, "PBEsol": 0.0, "LDA": 0.0, "HSE06": 0.0}, "clean_wall's_barrier_eV": {"r²SCAN+rVV10": 6.034, "r²SCAN": 6.017, "PBEsol": 5.594, "LDA": 5.791, "HSE06": 5.947}, "barrier_of_the_step_through_the_defect_upwards_and_downwards_eV": {"r²SCAN+rVV10": [5.778, 5.689], "r²SCAN": [5.763, 5.669], "PBEsol": [5.34, 5.264], "LDA": [5.529, 5.454], "HSE06": [5.686, 5.595]}, "highest_climb_to_pass_the_defect_upwards_and_downwards_eV": {"r²SCAN+rVV10": [6.067, 6.089], "r²SCAN": [6.05, 6.07], "PBEsol": [5.624, 5.641], "LDA": [5.822, 5.841], "HSE06": [5.977, 5.997]}, "agreement": "The methods agree on the sign of the defect's binding energy to the wall, and span 24% of the largest value. The methods agree on the sign of the barrier of the step through the defect, as the mean of its two directions, less the clean wall's, and span 5% of the largest value. The methods agree on the sign of the highest climb to pass the defect, in the harder direction, less the clean wall's barrier, and span 15% of the largest value.", "as_the_wall_passes": {"states": ["defect deep in A", "wall 4.5 Å below the defect", "top of band 1", "wall 1.8 Å below the defect", "top of band 2", "wall 0.9 Å above the defect", "top of band 3", "wall 3.6 Å above the defect", "defect deep in B"], "energies_eV": {"r²SCAN+rVV10": [0.0, -0.01, 6.056, -0.033, 5.744, 0.056, 5.988, 0.036, 0.0], "r²SCAN": [0.0, -0.01, 6.037, -0.033, 5.73, 0.061, 5.97, 0.036, 0.0], "PBEsol": [0.0, -0.009, 5.616, -0.025, 5.314, 0.05, 5.555, 0.033, 0.0], "LDA": [0.0, -0.009, 5.814, -0.028, 5.502, 0.048, 5.746, 0.034, 0.0], "HSE06": [0.0, -0.01, 5.967, -0.03, 5.656, 0.061, 5.903, 0.034, 0.0]}}, "in_r²SCAN+rVV10": {"clean_wall_energy_mJ_per_m2": 257, "single_domain": {"lattice_Å": {"a": 3.104, "c": 4.973}, "change_of_polarisation_as_the_wall_passes_by_Berry_phases_µC_per_cm2": 269.7}, "deep_in_A": {"C in place of N": {"distances_to_the_nearest_counter_ions_Å": [1.88, 1.88, 1.88, 1.91, 2.97], "Bader_charge": -3.09}, "furthest_move_of_a_host_atom": "Al, by 0.07 Å"}, "deep_in_B": {"C in place of N": {"distances_to_the_nearest_counter_ions_Å": [1.88, 1.88, 1.88, 1.91, 2.97], "Bader_charge": -3.09}, "furthest_move_of_a_host_atom": "Al, by 0.07 Å"}, "at_the_lowest_of_the_wall's_places": {"C in place of N": {"distances_to_the_nearest_counter_ions_Å": [1.87, 1.87, 1.89, 1.9, 2.99], "Bader_charge": -3.1}, "furthest_move_of_a_host_atom": "N, by 0.06 Å"}}, "from_the_last_filled_level_to_the_first_empty_one_on_the_k-mesh_deep_in_A_deep_in_B_and_at_the_lowest_place_eV": {"about": "The charged sheet bends the bands across this cell, which can narrow these by 1 eV or more, and in a squat cell its images can widen them. So they're neither the crystal's gap nor a lone defect's level.", "r²SCAN+rVV10": [4.14, 4.14, 4.12], "HSE06": [4.83, 4.83, 4.82], "with_the_walls_and_no_defect": {"r²SCAN+rVV10": 5.18, "HSE06": 5.93}}, "structure_in_r²SCAN+rVV10": {"about": "The atoms within 3.9 Å of the defect at the lowest of the wall's places, in Å from it.", "atoms": ["C 0.000 0.000 0.000", "Al 0.570 -1.556 -0.872", "Al 0.570 1.557 -0.872", "Al 0.573 0.001 1.798", "Al -1.896 0.000 -0.009", "Al 2.993 0.000 -0.008", "N 2.493 0.001 1.826", "N 2.521 -1.579 -0.901", "N 2.521 1.580 -0.901", "N -2.546 -1.563 -0.866", "N -2.546 1.564 -0.866", "N -2.544 0.001 1.808", "N -0.027 -3.133 -0.007", "N -0.027 3.134 -0.007", "N -0.022 -1.563 2.724", "N -0.022 1.564 2.724", "N 0.478 -1.573 -2.775", "N 0.478 1.573 -2.775", "Al -0.118 0.000 -3.583", "Al 0.562 -3.090 1.788", "Al 0.562 3.091 1.788", "Al -1.912 -3.093 -0.012", "Al -1.912 3.094 -0.013", "Al -1.917 -1.541 2.680", "Al -1.917 1.542 2.680"]}, "run_times": ["r²SCAN+rVV10 relaxation of the unit cell in our DFT code, with starts or steps proposed by the learned potential PET-MAD, and its Berry phases (4 atoms): 26 s on 8 vCPUs (AMD EPYC).", "r²SCAN+rVV10 relaxations and elastic bands of a clean wall in our DFT code, with starts or steps proposed by the learned potential PET-MAD (36 atoms): 259 s on 8 vCPUs (AMD EPYC).", "r²SCAN+rVV10 single points in our DFT code, with a search for lower electronic states (36 atoms): 39 s on 8 vCPUs (AMD EPYC).", "r²SCAN+rVV10 relaxations and elastic bands of the clean wall in the defect's cell, in our DFT code, with starts or steps proposed by the learned potential PET-MAD (432 atoms): 4,038 s on 32 vCPUs (AMD EPYC).", "r²SCAN+rVV10 relaxations of the defect with the wall at one place, in our DFT code, with starts or steps proposed by the learned potential PET-MAD, 6 runs (432 atoms): 307 to 718 s each on 16 vCPUs (AMD EPYC, AMD EPYC 9755, Intel Xeon, Intel Xeon 6975P-C).", "r²SCAN+rVV10 relaxations in our DFT code, where the defect's forms at the wall's places differed, from each other's: 9 s on 16 vCPUs (Intel Xeon).", "r²SCAN+rVV10 elastic bands of one step of the wall, in our DFT code, with starts or steps proposed by the learned potential PET-MAD, 3 runs (432 atoms): 3,669 to 10,402 s each on 16 vCPUs (AMD EPYC 9755, Intel Xeon, Intel Xeon 6975P-C).", "r²SCAN+rVV10 single points in our DFT code, with a search for lower electronic states, 2 runs (432 atoms): 626 to 1,231 s each on 16 vCPUs (AMD EPYC).", "r²SCAN relaxation of the unit cell in our DFT code, with starts or steps proposed by the learned potential PET-MAD, and its Berry phases (4 atoms): 22 s on 8 vCPUs (AMD EPYC).", "r²SCAN single points in our DFT code, with a search for lower electronic states, 2 runs (432 atoms): 438 to 1,091 s each on 16 vCPUs (AMD EPYC).", "PBEsol relaxation of the unit cell in our DFT code, with starts or steps proposed by the learned potential PET-MAD, and its Berry phases (4 atoms): 20 s on 8 vCPUs (AMD EPYC).", "PBEsol single points in our DFT code, with a search for lower electronic states, 2 runs (432 atoms): 320 to 2,647 s each on 16 vCPUs (AMD EPYC, Intel Xeon).", "LDA relaxation of the unit cell in our DFT code, with starts or steps proposed by the learned potential PET-MAD, and its Berry phases (4 atoms): 17 s on 8 vCPUs (AMD EPYC).", "LDA single points in our DFT code, with a search for lower electronic states, 2 runs (432 atoms): 318 to 960 s each on 16 vCPUs (AMD EPYC).", "HSE06 relaxation of the unit cell in our DFT code, with starts or steps proposed by the learned potential PET-MAD (4 atoms): 19 s on 8 vCPUs (AMD EPYC).", "HSE06 single points in our DFT code, with a search for lower electronic states (432 atoms): 184 s on one H200.", "HSE06 single points in our DFT code, with a search for lower electronic states (432 atoms): 331 s on one H100."]}